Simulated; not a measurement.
{"formula": "FeO(SO4)", "space_group": "C2/c", "property": "magnetocrystalline anisotropy and orbital moments", "method": {"name": "r²SCAN with spin–orbit coupling, in the projected form, by second variation, without the spins' canting", "program": "dft", "known_error": "Our tests hardly cover such a crystal, and so don't give its error. r²SCAN has no unique form for spins that can tilt. On 60 random magnets with small cells, in the DFT code but with older PAW data and coarser k-meshes, the spin–orbit part in its multicollinear form, which we trust less, differed from the projected form's by a median of 21%, and had the other sign for 6."}, "notes": ["These values belong to the calculated collinear order, which may well not be the real one, and another order would have others.", "In the calculated order, spins are opposed in half of the Fe–Fe pairs at 3.36 Å. The real crystal's pattern can be another.", "None of the insulators with first-row d³ or high-spin d⁵ ions that we set against measurement had a measured anisotropy over 0.3 meV per magnetic atom. Where the calculated one was larger, PBE and r²SCAN have differed by as much as a factor of two or three.", "The anisotropy is for 0 K, and includes the dipolar energy. We haven't tested the orbital moments against measurements.", "An element's sites are numbered as they come in the structure.", "The remaining notes are on the crystal's structure and ground state.", "In our tests on oxides, the gap in r²SCAN with a U missed measured ones by 0.5 eV on average, and was about as often too wide as too narrow.", "r²SCAN+U can choose the wrong magnetic order, or give one to a crystal that really has none."], "caution": "Some of these results are doubtful; see the notes after them.", "values": {"anisotropy_constant_MJ_per_m3": 0.72, "anisotropy_energy_meV_per_magnetic_atom": 0.36, "easy_axis": "[1 0 0.42]", "hard_axis": "c", "direction_is_clear_of_the_known_error": null, "orbital_moments_μB": {"spins along [1 0 0.42]": {"Fe": 0.005, "O1": 0.004}, "spins along b": {"Fe": 0.011, "O1": 0.007}}}, "structure": {"cell": {"a": 6.723, "b": 7.961, "c": 6.71, "beta": 114.6}, "sites": [["Fe", "4a", 0, 0, 0], ["S", "4e", 0, 0.3306, 0.25], ["O", "4e", 0, 0.9217, 0.25], ["O", "8f", 0.0944, 0.2227, 0.1291], ["O", "8f", 0.1746, 0.4355, 0.4054]], "relaxed_in": "r²SCAN+U (U = 2.5 eV on Fe)", "starting_structure": "a calculated one from the Alexandria database"}, "ground_state": {"method": "r²SCAN+U", "program": "dft", "energy_above_hull_meV_per_atom": 159, "magnetic_order": "antiferromagnetic"}, "notes_on_the_results": {"notes": ["These values may be far off, even in sign, since it is an insulator whose Fe has 4 of one spin's d orbitals, and none of the other's, over 80% full.", "Spin–orbit coupling is added to the collinear state by second variation. In r²SCAN the spin moments within atomic spheres are Fe ±3.03; O1 ±0.04 and 0.00; O2 ±0.03; O3 ±0.05 μB. This calculation leaves out the U, so its moments and gap differ from the ground state's. Without spin–orbit coupling, and on a rough k-mesh, the gap is about 0.8 eV.", "The easiest direction comes out as [1 0 0.42]. Spins along b cost 0.365 meV per magnetic atom more, and along c, the hardest, 0.989. The barrier between the first two is K = 0.72 MJ/m³.", "In meV per magnetic atom, the energy along b less that along [1 0 0.42] is made of +0.358 from spin–orbit coupling in second variation and +0.007 from the dipolar fields between the atoms (without a sample's shape). Half the change in each element's spin–orbit energy is Fe +0.371, S +0.000, O −0.012. That splits what two elements cause together equally between them, and would add up to the first part if second order were exact.", "Orbital moments are means over a site's atoms, projected on orthogonalised (Löwdin) atomic orbitals, in second variation, and positive where parallel to the atom's spin.", "The dipolar part is summed over the spin density of the run without spin–orbit coupling. It leaves out each atom's field on itself, taking an atom to be all the points that lie nearest to it. With touching spheres as the atoms, it would be +0.015 meV per magnetic atom, in place of +0.007.", "In its projected form, r²SCAN sees the spin density only along the direction that is being tested, so a tilt of the spins away from that direction has no exchange field. Symmetry lets the spins cant when they lie along some of these directions. The projected form leaves out the energy of that canting, which can exceed the whole anisotropy, and reverse its sign. Second variation in the multicollinear form, which includes canting but can also give an ion a false anisotropy, above all one of spin ½, would make the whole energy along b less that along [1 0 0.42] +0.43 meV per magnetic atom, in place of +0.36.", "The finest k-mesh has 400 points, with a smearing of 0.05 eV. The directions are compared by their free energies at that smearing. The PAW data and the cutoff, of 594 eV, are the defaults of the DFT code.", "The remaining notes are on the crystal's structure and ground state.", "In its magnetic order, a distortion shifts atoms by up to 0.02 Å, which is averaged out in the structure that is given."]}, "run_times": {"this_property": ["r²SCAN single point (28 atoms, 50 k-points, spin-polarised): 51 s on 8 vCPUs (Intel Xeon).", "NumPy and SciPy, dipolar sum over the spin density: 23 s on 8 vCPUs (Intel Xeon).", "r²SCAN single point with force-theorem magnetic anisotropy, continued from the converged state, 3 runs (28 atoms, 50 k-points, spin-polarised): from 2.1 min to 7.5 min (400-point k-mesh for the non-self-consistent bands) on 8 vCPUs (Intel Xeon), summing to 17 min.", "Together these used 2.4 vCPU-hours."]}}